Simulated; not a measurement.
{"formula": "Ba2CoRuO6", "space_group": "C2/m", "property": "orbital make-up of the electronic states", "method": {"name": "r²SCAN+U (U = 2.3 eV on Co), with Löwdin's projections of the states", "program": "our DFT code", "known_error": "In our tests on eleven compounds of Cr to Ni, VASP's U, which acts on other orbitals than our DFT code's, gave the d states 1 to 9 points more of the valence edge, in one made the lowest empty state another band's, and moved the d states' centre up by up to 0.4 eV and the anion's p down by up to 0.6 in the five where those were compared, while another choice of orbitals often changes a share by 10 to 60% of itself."}, "notes": ["Our DFT code projects the states on free atoms' orbitals, made orthogonal by Löwdin's method, and our own script averages over energy, so counts and shares are approximate.", "A shell's centre is the mean energy of the middle 80% of its filled states, over all its element's atoms, and its marks are the means around their 10% and 90% points. Its count includes its share of the bonds, so a formally empty shell has one too.", "What a shell has below the lowest energy that is counted, as in the 2s bands of N, O and F, is left out, so its count can be short.", "Energies are from the valence-band top, and states are counted down to −12 eV, or −17 for Ba 5p. A shell may have gaps between its marks, so its centre is a mean and needn't be a level. Weight in a distant band can pull a mark far out, and the centre too.", "The U lowers the filled states of the shell that it acts on and raises the empty ones, so these figures depend on its size.", "The shares of the highest filled and the lowest empty state are means over any states that are degenerate with them. Those within 0.3 eV can differ, since a flatter band nearby can outweigh that state.", "The rest of the states lies in shells that aren't named, such as most elements' outer s, or in no orbital, as between the atoms. Most metals' empty p shells aren't projected on, so their neighbours' counts and shares take in part of that weight.", "The empty d shell of Ba is projected on for the shares, and not for the counts.", "The d shell of Ba is wide enough to take in part of the neighbours' states, so its weight in the filled states can be too high.", "These states are calculated without spin–orbit coupling, which would split Ba 5p.", "The remaining notes are on the crystal's structure and ground state.", "r²SCAN+U can choose the wrong magnetic order, or give one to a crystal that really has none.", "With a U, an order of the d orbitals can distort a crystal far more than it really does."], "caution": "The crystal's structure or ground state is in some doubt; see the notes after the results.", "values": {"filled_shells": {"Ba 5p": {"electrons_per_atom": 5.9, "centre_eV": -11.22, "lower_mark_eV": -11.5, "upper_mark_eV": -10.0}, "Co 3d": {"electrons_per_atom": 7.0, "centre_eV": -3.68, "lower_mark_eV": -6.9, "upper_mark_eV": -0.8}, "Ru 4d": {"electrons_per_atom": 5.6, "centre_eV": -4.27, "lower_mark_eV": -6.3, "upper_mark_eV": -0.4}, "O 2p": {"electrons_per_atom": 5.1, "centre_eV": -2.96, "lower_mark_eV": -5.8, "upper_mark_eV": -0.9}}, "shares_within_0.3_eV_of_the_valence_band_top_percent": {"O 2p": 52, "Ru 4d": 32, "Co 3d": 10, "Ba 5d": 3, "the rest": 3}, "shares_within_0.3_eV_of_the_conduction_band_bottom_percent": {"Co 3d": 60, "O 2p": 24, "Ru 4d": 13, "Ba 5d": 1, "the rest": 1}, "shares_of_the_highest_filled_state_percent": {"O 2p": 53, "Ru 4d": 34, "Co 3d": 9, "Ba 5d": 3, "the rest": 2}, "shares_of_the_lowest_empty_state_percent": {"Co 3d": 66, "O 2p": 21, "Ru 4d": 10, "Ba 5d": 2, "the rest": 1}}, "structure": {"cell": {"a": 9.806, "b": 5.789, "c": 10.046, "beta": 110.58}, "sites": [["Ba", "4i", 0.1262, 0, 0.3892], ["Ba", "4i", 0.2915, 0, 0.8604], ["Co", "2a", 0, 0, 0], ["Co", "2d", 0, 0.5, 0.5], ["Ru", "4i", 0.4041, 0, 0.2301], ["O", "4i", 0.1944, 0, 0.1229], ["O", "4i", 0.3969, 0, 0.6305], ["O", "8j", 0.0536, 0.2588, 0.88], ["O", "8j", 0.1218, 0.2772, 0.6292]], "relaxed_in": "r²SCAN+U (U = 2.3 eV on Co)", "starting_structure": "a guess, made by putting other elements into another crystal's structure, and relaxing or resizing it with learned potentials"}, "ground_state": {"method": "r²SCAN+U", "program": "our DFT code", "energy_above_hull_meV_per_atom": 0, "magnetic_order": "antiferromagnetic", "kind_of_order_is_decided_in_this_method": false}, "notes_on_the_results": {"notes": ["The highest energy at which Ba 5p holds most of the states is −10.89 eV, and the next band begins 3.15 eV above that.", "The remaining notes are on the crystal's structure and ground state.", "The crystal's relaxation began in space group R-3m with 20 atoms in the primitive cell, and didn't keep that symmetry.", "The magnetic order is undecided, since the states that were compared may fill their orbitals differently.", "Against the structure on which the magnetic orders were first compared, the lowest one's relaxation strains the crystal by up to 2.3% and shifts atoms by up to 0.18 Å.", "The electrons with a U may settle in several states, and this is the lowest that a search found in this cell.", "The crystal has moments on Ru, which has no U, and in our tests on such compounds the gap in r²SCAN+U was typically a third of HSE06's.", "The ground state leaves out spin–orbit coupling, which is strong on Ru, and can change or remove the moments, and with them the order and any gap."]}, "run_times": {"this_property": ["Our DFT code, r²SCAN+U single point with density of states, 2 runs (40 atoms, 60 k-points, 360-point k-mesh for the density of states, spin-polarised): 5.7 to 6.2 min each on 16 vCPUs (AMD EPYC).", "Of these, the runs added for the analysis of the shells (methods run: r²SCAN+U) used 98 vCPU-minutes.", "Of these, the runs added for the analysis of the band edges (methods run: r²SCAN+U) used 91 vCPU-minutes.", "A calculation may also rest on runs that weren't added for it."]}}